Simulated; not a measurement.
{"formula": "LaGeSbO6", "space_group": "P312", "property": "piezoelectric response", "method": {"name": "r²SCAN, from the Berry phases and stresses of strained cells, the Born charges and the vibrations at Γ, at 0 K", "program": "dft", "known_error": "In our tests of r²SCAN on three crystals like wurtzite, d₃₃ was 2 to 20% from the measured one, and a soft crystal's coefficients, or those whose electrons' and atoms' parts largely cancel, can be much further off."}, "notes": ["The coefficients are the independent ones of one domain, in Voigt's notation, with x along a and y in the plane of a and b. e is for a held strain, and d for a free crystal. Both change sign in the inverted crystal.", "The values leave out spin–orbit coupling.", "The remaining notes are on the crystal's structure and ground state.", "The gap in r²SCAN is typically 20 to 30% too narrow, by our tests."], "values": {"largest_longitudinal_e_C_per_m2": 0.24, "largest_longitudinal_d_pC_per_N": 2.2, "largest_shear_d_pC_per_N": 4.9, "size_of_hydrostatic_d_pC_per_N": 0.0, "largest_longitudinal_g_mV_m_per_N": 15.9, "largest_thickness_coupling_k2_percent": 0.1, "largest_shear_thickness_coupling_k2_percent": 0.7, "largest_clamped_film_e31f_C_per_m2": 0.39, "largest_harvesting_figure_GPa": 1.1, "e_C_per_m2": {"e14": 0.09, "e22": -0.24}, "d_pC_per_N": {"d14": 3.4, "d22": -2.1}, "elastic_constants_GPa": {"C11": 289, "C12": 134, "C13": 96.5, "C33": 195, "C44": 60.9, "C15": 28.1}}, "structure": {"cell": {"a": 5.127, "c": 5.246}, "sites": [["La", "1a", 0, 0, 0], ["Ge", "1d", "1/3", "2/3", 0.5], ["Sb", "1f", "2/3", "1/3", 0.5], ["O", "6l", 0.0116, 0.3803, 0.2933]], "relaxed_in": "r²SCAN", "starting_structure": "a calculated one, made by putting other elements into a structure from the Materials Project or the Crystallography Open Database and relaxing it with the learned potential PET-OMat"}, "ground_state": {"method": "r²SCAN", "program": "dft", "energy_above_hull_meV_per_atom": 0, "magnetic_order": "none"}, "notes_on_the_results": {"notes": ["The longitudinal e is largest in size along the lattice's [1 −1 0], at −0.24 C/m². Of that, +0.01 comes from the electrons with the atoms held, and −0.25 from the atoms' shifts, to which the vibration at 432 cm⁻¹ (93% O, by kinetic energy) gives −0.21.", "A plate's most nearly longitudinal thickness vibration has a coupling k² of up to 0.1%, with the plate's normal along the lattice's [1 −1 0]. Along it, the static permittivity with the cell held is 15.1, and the stiffness against stretching is 289 GPa. A shear thickness vibration's k² is up to 0.7%, with the normal along (x, y, z) = (0.91, 0.00, 0.41). Its motion is along (x, y, z) = (0.00, 1.00, 0.00), with an e of 0.23 C/m² in size and a stiffness at zero field of 53.7 GPa. The static permittivity along that normal is 14.8.", "In a film that its substrate holds in the plane, the transverse coefficient e₃₁,f, which is the charge on its faces for a stretch in the plane, is up to 0.39 C/m² in size, with the film's normal along the lattice's [1 −1 0]. With that normal, e₃₁,f is +0.39 C/m² for a stretch along (x, y, z) = (0.47, 0.82, 0.34), against +0.04 for one across that. Of the +0.39, +0.01 comes from the electrons with the atoms held, and +0.38 from the atoms' shifts, to which the vibration at 432 cm⁻¹ (93% O, by kinetic energy) gives +0.58. The harvesting figure e₃₁,f²/ε is up to 1.1 GPa, with the normal along the lattice's [1 −1 0], where the film's relative permittivity is 15.1.", "In size, the largest longitudinal d is 2.2 pC/N, along the lattice's [1 −1 0]. The largest voltage coefficient g of a plate with electrodes on its faces, which is d over the free crystal's permittivity, both along its normal, is 15.9 mV m/N, along the lattice's [1 −1 0]. The largest shear coefficient of any cut is 4.9 pC/N in size, with the field along (x, y, z) = (0.94, 0.00, 0.33), and the shear in a plane that contains the field. The crystal isn't polar, so an equal pressure on all sides gives no polarisation."]}, "run_times": {"this_property": ["r²SCAN DFPT Γ-point phonons, permittivity and Born charges with their ground state (9 atoms, 81 k-points, further k-points of its own for the field's response): 40 s on 4 vCPUs (Intel Xeon 6975P-C).", "r²SCAN single point with Berry-phase polarisation, 5 runs (9 atoms, 5×5×5 k-mesh): 9 to 13 s each on 4 vCPUs (AMD EPYC), summing to 57 s.", "Together these used 6.5 vCPU-minutes."]}}